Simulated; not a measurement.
{"formula": "Al3TiN4", "space_group": "Pm-3m", "property": "core-level shift in X-ray photoemission", "of": {"line": "N 1s", "reference": "TiN, in space group 225"}, "method": {"name": "r²SCAN without spin–orbit coupling, with a core electron lifted to the Fermi level on one atom in a supercell of 64 atoms, and the valence electrons relaxed (ΔSCF). Our own script subtracts the reference crystal's result", "program": "VASP 6.6.1", "known_error": "Our only tests on magnets were ten lines of Fe, Co, Ni, NiO, Co₃Sn₂S₂, CuBi₂O₄ and VN (to which r²SCAN gives moments), of which divalent Cu's lay 1.5 eV below the measured one, and the others from 0.7 below to 0.4 above, while in ionic oxides without moments most lines were about 1 eV too high."}, "notes": ["The spins were started in the crystal's ferromagnetic order. The reference, TiN, is calculated with no moments allowed, so any shift includes what the moments themselves do.", "The sites of N are numbered as the structure lists them, and a value without a site is the mean over its atoms.", "A positive shift is a higher binding energy than the reference's. The initial-state part is from the level's depth in the ground state, and the screening part is positive where the hole is screened less well than in the reference. Satellites, vibrations and surfaces are left out.", "The level's depth is from the crystal's own cell, and the screening part from two runs of the supercell with the same settings, with the hole and without. There the hole's atom is a species of its own, and the others may have softer PAW files.", "The reference was calculated at its measured structure."], "caution": "The crystal's structure or ground state is in some doubt; see the notes after the results.", "structure": {"cell": {"a": 4.109}, "sites": [["Al", "3c", 0, 0.5, 0.5], ["Ti", "1a", 0, 0, 0], ["N", "1b", 0.5, 0.5, 0.5], ["N", "3d", 0.5, 0, 0]], "relaxed_in": "r²SCAN", "starting_structure": "an ordered model of a disordered alloy, made by putting other elements into a structure from the Materials Project or the Crystallography Open Database and relaxing it with the learned potential PET-OMat"}, "values": {"binding_energy_from_the_fermi_level_eV": 398.03, "binding_energy_shift_eV": 0.86, "initial_state_part_eV": 0.13, "screening_part_eV": 0.73, "binding_energy_from_the_fermi_level_by_site_eV": {"N1": 398.36, "N2": 397.92}, "binding_energy_shift_by_site_eV": {"N1": 1.19, "N2": 0.75}, "initial_state_part_by_site_eV": {"N1": 0.18, "N2": 0.12}, "screening_part_by_site_eV": {"N1": 1.01, "N2": 0.63}, "counted_from": "the Fermi level", "reference_counted_from": "the Fermi level"}, "ground_state": {"method": "r²SCAN", "program": "our DFT code", "energy_above_hull_meV_per_atom": 293, "magnetic_order": "ferromagnetic", "kind_of_order_is_decided_in_this_method": false}, "notes_on_the_results": {"notes": ["The remaining notes are on the crystal's structure and ground state.", "The magnetic order is undecided, since the lowest states are too close to rank with confidence. DFT often gives a metal weak moments that the real one lacks, so this one's may not be real."]}, "run_times": {"this_property": ["VASP, r²SCAN ground state with its core levels, 2 runs: 41 s (8 atoms, 1,372 k-points, spin-polarised) and 46 s (2 atoms, 22×22×22 k-mesh) on 16 vCPUs (AMD EPYC).", "VASP, r²SCAN ΔSCF core-level binding energy from a ground state and a core-hole run, 3 runs: from 6.1 min (54 atoms, 4×4×4 k-mesh) to 18 min (64 atoms, 54 k-points, spin-polarised) on 16 vCPUs, summing to 34 min.", "Together these used 9.5 vCPU-hours.", "Its runs, timed or not, include those on its reference."]}}